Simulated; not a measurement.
{"formula": "InGaSiF6", "space_group": "P3m1", "property": "electronic permittivity and Born charges", "method": {"name": "HSE06 perturbation theory, with the ions held, on the structure from r²SCAN", "program": "dft", "known_error": "In our tests of HSE06 on 19 crystals without moments, the electronic permittivity was typically 2% from the measured one, and at worst 35% too low."}, "notes": ["The indices and the reflectance, at normal incidence, hold well below the gap and above the vibrations, and the polarisability is by Clausius and Mossotti's relation. A single permittivity is a mean over directions, and the single index and the reflectance follow from the mean electronic permittivity. The principal indices are listed lowest first, and the birefringence is their spread.", "Tensors have x along a and y in the plane of a and b, and a Born tensor is that of the atom at its site's listed position, with a row for each direction of the field. An element's sites are numbered in the structure's order.", "The structure's stability wasn't tested in HSE06.", "The remaining notes are on the crystal's structure and ground state.", "The gap of a halide in r²SCAN is typically 25 to 35% too narrow, by our tests."], "values": {"electronic_permittivity": 2.75, "refractive_index": 1.66, "principal_refractive_indices": [1.636, 1.671, 1.671], "birefringence": 0.035, "reflectance_below_the_gap": 0.062, "electronic_polarisability_Å3_per_formula_unit": 12.2, "electronic_permittivity_tensor": [[2.79, 0, 0], [0, 2.79, 0], [0, 0, 2.68]], "born_charges_e": [{"site": "In", "mean": 1.83, "tensor": [[1.8, 0, 0], [0, 1.8, 0], [0, 0, 1.89]]}, {"site": "Ga", "mean": 1.83, "tensor": [[2.01, 0, 0], [0, 2.01, 0], [0, 0, 1.48]]}, {"site": "Si", "mean": 3.76, "tensor": [[4.03, 0, 0], [0, 4.03, 0], [0, 0, 3.23]]}, {"site": "F1", "mean": -1.24, "tensor": [[-1.37, 0.11, 0.01], [0.11, -1.23, -0.01], [0.01, -0.01, -1.12]]}, {"site": "F2", "mean": -1.24, "tensor": [[-1.33, 0.03, 0.47], [0.03, -1.3, -0.27], [0.39, -0.22, -1.08]]}]}, "structure": {"cell": {"a": 5.654, "c": 5.002}, "sites": [["In", "1a", 0, 0, 0], ["Ga", "1b", "1/3", "2/3", 0.4534], ["Si", "1c", "2/3", "1/3", 0.5932], ["F", "3d", 0.5236, 0.4764, 0.7876], ["F", "3d", 0.8091, 0.1909, 0.401]], "relaxed_in": "r²SCAN", "starting_structure": "a calculated one from the Alexandria database"}, "ground_state": {"method": "r²SCAN", "program": "dft", "energy_above_hull_meV_per_atom": 71, "magnetic_order": "none"}, "run_times": {"this_property": ["HSE06 single point (9 atoms, 18 k-points): 5 s on 16 vCPUs (AMD EPYC).", "HSE06 DFPT permittivity and Born charges with their ground state (9 atoms, 18 k-points, further k-points of its own for the field's response): 27 s on 16 vCPUs (Intel Xeon).", "Together these used 8.5 vCPU-minutes."]}}